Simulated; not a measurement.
{"formula": "CoOs(NH3)6(SCN)6", "space_group": "P-1", "property": "refractive index and optical absorption", "method": {"name": "r²SCAN+rVV10 by independent particles, moved to HSE06's gap, without excitons, local fields, phonons or spin–orbit coupling", "program": "dft", "known_error": "In our test on pyrite, in which so large a shift was set by d levels, this method put the edge of absorption over 1 eV too high."}, "notes": ["Spin–orbit coupling, which is left out, may change the gap and this spectrum.", "The onsets share the error of HSE06's gap. In our one test on a magnet of a 4d or 5d metal HSE06's gap was about 2 eV wider than the measured one, and in 44 magnetic insulators of 3d metals it missed by 0.7 eV on average.", "Coordinates of k are in the reciprocal axes of the conventional cell.", "The remaining notes are on the crystal's structure and ground state.", "Without a U, the gap in r²SCAN+rVV10 of a compound with moments on an open d shell can be several times too narrow.", "The magnetic orders were compared without spin–orbit coupling, which is strong on Os, and can change which is lowest.", "r²SCAN+rVV10 can choose the wrong magnetic order, or give one to a crystal that really has none."], "caution": "Some of these results are doubtful; see the notes after them.", "values": {"refractive_index_at_long_wavelengths": 1.98, "electronic_permittivity": 3.94, "refractive_index_at_589_nm": 2.08, "refractive_index_at_589_nm_by_polarisation": {"at 58° from b": 1.89, "at 32° from a": 2.13, "at 29° from c": 2.21}, "birefringence_at_long_wavelengths": 0.264, "birefringence_at_589_nm": 0.323, "abbe_number": null, "onset_of_direct_absorption_at_1_per_μm_eV": 1.62, "onset_above_band_gap_eV": 0.17, "onset_of_direct_absorption_at_10_per_μm_eV": 2.87, "direct_absorption_at_589_nm_per_μm": 0, "efficiency_of_an_ideal_solar_cell_0.5_μm_thick_by_direct_absorption_percent": 6.7}, "structure": {"cell": {"a": 7.988, "b": 8.06, "c": 8.099, "alpha": 100.25, "beta": 96.59, "gamma": 98.47}, "sites": [["Co", "1a", 0, 0, 0], ["Os", "1h", 0.5, 0.5, 0.5], ["C", "2i", 0.1627, 0.6843, 0.4017], ["C", "2i", 0.3164, 0.5824, 0.8439], ["C", "2i", 0.4126, 0.1591, 0.6799], ["N", "2i", 0.0348, 0.911, 0.7671], ["N", "2i", 0.0869, 0.2293, 0.9661], ["N", "2i", 0.1259, 0.8154, 0.3818], ["N", "2i", 0.1809, 0.5893, 0.8831], ["N", "2i", 0.2312, 0.9658, 0.0776], ["N", "2i", 0.4097, 0.1213, 0.8126], ["H", "2i", 0.001, 0.7814, 0.7293], ["H", "2i", 0.0318, 0.0345, 0.3182], ["H", "2i", 0.0412, 0.3231, 0.0414], ["H", "2i", 0.0457, 0.24, 0.8448], ["H", "2i", 0.1604, 0.9406, 0.7527], ["H", "2i", 0.2169, 0.2601, 0.9835], ["H", "2i", 0.2415, 0.8399, 0.0437], ["H", "2i", 0.2665, 0.9973, 0.2057], ["H", "2i", 0.3219, 0.0319, 0.0232], ["S", "2i", 0.2, 0.4959, 0.4369], ["S", "2i", 0.4079, 0.2014, 0.4868], ["S", "2i", 0.487, 0.4213, 0.2031]], "relaxed_in": "r²SCAN+rVV10", "starting_structure": "a measured one from the Crystallography Open Database"}, "ground_state": {"method": "r²SCAN+rVV10", "program": "dft", "energy_above_hull_meV_per_atom": 148, "magnetic_order": "ferromagnetic", "kind_of_order_is_decided_in_this_method": false}, "notes_on_the_results": {"notes": ["The shift to HSE06's gap, of 0.92 eV, is probably set by d or f levels. It would then be false for the other transitions, and this spectrum far from the real one.", "Every transition is moved up by 0.92 eV, which makes the least direct gap 1.49 eV, as in HSE06. The band gap in HSE06 is 1.45 eV, and without phonons nothing is absorbed between the two.", "The transition across r²SCAN+rVV10's least direct gap, at the zone-boundary point k = (0.5, 0, −0.5), is forbidden or nearly so: its Kane energy 2|p|²/m is under 0.01 eV. No transition at that point up to 3.0 eV higher has a mean Kane energy of 1 eV.", "Some polarisation reaches 1 per μm at 1.61 eV, but from 1.71 to 2.77 eV none does, and only at 2.87 eV do they all. The first polarisation lies at 11° from c and the last at 45° from a, 88° apart. In between, the strongest absorption falls back to 0.00 per μm, at 1.87 eV.", "Up to 8 eV, the mean ε₂, smoothed by 0.1 eV, has peaks of 2.6 at 3.0 eV, 0.59 at 3.7 eV, 6.3 at 5.7 eV and 8.9 at 7.1 eV.", "The mean index rises by 0.1541 from 656 to 486 nm, for an Abbe number of 7.0, which doesn't count, since the crystal absorbs at or near those wavelengths.", "Sunlight (AM1.5G) offers 30.8 mA/cm² above the band gap of 1.45 eV, of which a film 500 nm thick on a mirror, with no reflection at its front, absorbs 6.5. With only the radiative loss of a perfect absorber with that gap, a film's efficiency would be 6.7%. That is as uncertain as the absorption near the edge.", "The shift exceeds the gap that it corrects, so the strength of the absorption near the edge is uncertain. Where that absorption is strong, the index is uncertain too, even at long wavelengths. In a magnet one shift for all transitions is crude, and those within an ion's own shell, which colour many such crystals, are missing. If p, d or f levels of Os form a band edge, spin–orbit coupling mixes them, which can brighten a weak or forbidden transition, though not one that parity forbids, and can shrink the spread between polarisations.", "A weaker band lies below the main absorption, and the onset at 1 per μm may be either's.", "HSE06 can hold up moments and open a false gap in a compound of a 4d or 5d metal that is really a metal, as many ruthenates and molybdates are.", "If this gap lies between the filled and the empty d levels of Co, HSE06 may overstate it, since in pyrite it sets such levels over 1 eV farther apart than GW does (Zhang and Jiang, 2021, Front. Chem. 9, 747972). The onsets would then be too high, and the index too low.", "The remaining notes are on the crystal's structure and ground state.", "The crystal's relaxation began in space group R-3 with 44 atoms in the primitive cell, and didn't keep that symmetry.", "The magnetic order is undecided, since the lowest states are too close to rank with confidence. The spins lie 8.0 Å or more apart and hardly couple, so they would be paramagnetic at all but the lowest temperatures."]}, "run_times": {"this_property": ["HSE06 single point with band energies (44 atoms, 18 k-points, bands at 6 k-points, spin-polarised): 82 s on 32 vCPUs (Intel Xeon).", "r²SCAN+rVV10 single point with independent-particle optics (44 atoms, 96 k-points, 48-point k-mesh for the optics, 212 bands, k·p interpolation between the k-points, spin-polarised): 3.0 min on 16 vCPUs (AMD EPYC).", "r²SCAN+rVV10 single point with independent-particle optics (44 atoms, 96 k-points, 1 k-point for the optics, 64 empty bands, spin-polarised): 2.5 min on 16 vCPUs (AMD EPYC).", "Together these used 2.2 vCPU-hours."]}}